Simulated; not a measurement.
{"formula": "Ga2Te2ICl", "space_group": "Cm", "property": "band gap", "method": {"name": "HSE06, without phonons or spin–orbit coupling, but for the values that name the coupling", "program": "dft", "known_error": "In our tests on 150 semiconductors to which it gave 1 to 4 eV, HSE06 missed the measured gap by 0.3 eV on average, and was up to about 1 eV too narrow in ionic ones."}, "notes": ["The change that spin–orbit coupling makes to the gap is from HSE06 made self-consistent with it.", "In our tests on 16 gaps under 4 eV, HSE06 with the coupling was 0.2 eV narrower than measured on average, and it can be 1 eV narrower in an ionic crystal.", "Coordinates of k are in the reciprocal axes of the conventional cell."], "caution": "The crystal's structure or ground state is in some doubt; see the notes after the results.", "structure": {"cell": {"a": 15.643, "b": 4.085, "c": 6.411, "beta": 92.84}, "sites": [["Ga", "2a", 0, 0, 0], ["Ga", "2a", 0.3338, 0, 0.0756], ["Te", "2a", 0.4912, 0, 0.2632], ["Te", "2a", 0.8415, 0, 0.8139], ["I", "2a", 0.1162, 0, 0.7454], ["Cl", "2a", 0.234, 0, 0.2972]], "relaxed_in": "r²SCAN+rVV10", "starting_structure": "a calculated one from the Open Quantum Materials Database"}, "values": {"band_gap_eV": 1.58, "gap_type": "indirect", "valence_top_at": "Γ", "conduction_bottom_at": "zone-boundary point k = (0, 0, 0.5)", "least_direct_gap_eV": 1.85, "least_direct_gap_at": "zone-boundary point k = (0, 0, 0.5)", "band_gap_with_spin_orbit_eV": 1.31, "least_direct_gap_with_spin_orbit_eV": 1.72}, "ground_state": {"method": "r²SCAN+rVV10", "program": "dft", "energy_above_hull_meV_per_atom": 52, "band_gap_eV": 1.07, "band_gap_with_spin_orbit_eV": 0.84, "magnetic_order": "none"}, "notes_on_the_results": {"notes": ["The remaining notes are on the crystal's structure and ground state.", "The crystal's relaxation moved far from the starting structure."]}, "run_times": {"this_property": ["HSE06 single point with band energies, 2 runs (6 atoms): 12 s (25 k-points, bands at 1 k-point) and 34 s (100 k-points, bands at 2 k-points) on 16 vCPUs (Intel Xeon).", "HSE06+SOC single point with band energies (6 atoms, 25 k-points, bands at 1 k-point): 74 s on 16 vCPUs (Intel Xeon).", "Together these used 32 vCPU-minutes."]}}